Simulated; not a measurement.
{"step": "cyclo[C(C(C)(CH3))CHCHC(C)CHCH]* + O* → cyclo[C(C(C)(CH3))CHCC(C)CHCH]* + OH*", "face": "Ru(10-11)", "about": "Part of a network of reactions for the thermal atomic layer deposition of Ru on itself. The slab was cut from the crystal at rev-vdW-DF2's lattice (a = 2.711, c = 4.276 Å), and is 6.5 Å thick, with its lowest 50% of atoms held. In rev-vdW-DF2 its surface energy is 10% above that of the lowest face that was tried, (0001). In rev-vdW-DF2's tests of this slab with Cl, CO and an adatom, a finer k-mesh than the energies' moved an energy of adsorption by up to 0.02 eV (1.0%), a wider cell (where the site was the same) by 0.008 eV (0.4%), and more held layers by 0.09 eV (4.8%), where the percentages are of those energies' mean size.", "method": "Plane-wave PAW DFT in our DFT code. rev-vdW-DF2 made the structures and vibrations, from starts that learned potentials proposed, and r²SCAN+rVV10, optB88-vdW and RPBE are single points on those structures. optB88-vdW is close kin to rev-vdW-DF2, so their agreement shows little, and RPBE has no dispersion, so it binds large fragments too weakly. A star marks what is adsorbed. Each fragment is alone in its cell on a clean face, where a film that grows is crowded and rough. Energies are electronic, with no zero-point energy unless they say so. The slab is Ru96, with its lowest 48 atoms held, in a cell of 1.59 nm² by 22.5 Å, with a dipole correction. Its k-mesh is 2×2 shifted for structures and 2×2 shifted for energies, which are extrapolated from a Gaussian smearing of 0.2 eV. Each energy had a search for lower electronic states. rev-vdW-DF2's also tested for a magnet, and the other methods have spin only where it found one. Wavenumbers are with the slab held still, so by the reduced mass the stretch of a bond to one of its atoms is too low, by up to about half where that atom is much the lighter. Reactants and products are each at their lowest found, and apart, from runs that aren't among those timed here. Atoms count as bonded within 1.22 times the sum of their covalent radii plus 0.1 Å, and hollows of different stacking aren't told apart.", "search": "The learned potential PET-MAD began 18 scans and 40 guesses with the bonds half made, and refined the lowest, which it also tried at 24 other places. Another learned potential climbed from 32 copies of the lowest tops. DFT tried 2 of the lowest paths, and a lower one may exist. Moves between sites and conformers are taken to be faster than the step. One calculator jumped between all these structures, which is the likely cause of any warning on its trajectory's energy.", "known_errors": ["Against 15 barriers of small molecules on Ru, Rh, Ir and NiAl, derived from measurements (three are those of functionals that match molecular beams, one of them RPBE), the mean absolute error was 0.41 eV (46% of the mean size) in rev-vdW-DF2, 0.50 (55%) in r²SCAN+rVV10, 0.35 (39%) in optB88-vdW and 0.16 (18%) in RPBE. On average rev-vdW-DF2 put the 7 from the gas 0.56 eV (77%) too low, the 5 splittings on the surface 0.29 eV (31%) too low and the 3 recombinations 0.28 eV (22%) too high. In rev-vdW-DF2, 29 differences between them of over 0.2 eV (0.87 on average) were 58% off, and 86% had the right sign. So rev-vdW-DF2 missed our pass mark (0.2 eV and 25%, with differences under 50% off and 85% right in sign). RPBE met it. Trends between faces are barely tested. No measured case had a halogen, a precursor or a large ligand, or was on Mo or a silicide.", "A random 162 steps were searched again on PET-MAD alone, about three times as hard and from another seed. In rev-vdW-DF2 its top was over 0.1 eV lower (about 14% of a typical barrier) in 24, and that much higher in 11. Only 10 of the lower ones were converged saddles that lead to the products, and those were at most 0.5 eV lower.", "As a test of the program alone, VASP made r²SCAN+rVV10 single points on the same structures for 1099 steps of smaller fragments without spin. Its barriers differed from our DFT code's by a mean 0.004 eV (0.6% of their mean size), and by at most 0.03."], "outcome": "The top is a saddle that was converged on DFT's forces, with a negative curvature along its mode. DFT relaxations from its two sides gave the structures before and after it. Those could stop at 0.05 eV/Å, so either may be a shelf and no true minimum.", "top_above_the_reactants_eV": {"rev-vdW-DF2": 1.64, "r²SCAN+rVV10": 1.68, "optB88-vdW": 1.63, "RPBE": 1.67, "range": "0.05 eV, 3% of their mean size (0.05 eV without RPBE)"}, "reaction_energy_eV": {"rev-vdW-DF2": 0.65, "r²SCAN+rVV10": 0.57, "optB88-vdW": 0.67, "RPBE": 0.73, "range": "0.16 eV, 24% of their mean size (0.10 eV without RPBE)", "signs": "agree"}, "rates": {"about": "By transition-state theory, at kT/h over the highest in free energy of the top and the two sides, with no tunnelling, diffusion or count of equivalent paths. Where two fragments meet, a constant is per site, and is to be multiplied by both coverages. The adsorbate's atoms vibrate harmonically on a rigid slab, with imaginary modes and those under 50 cm⁻¹ raised to that, which understates the entropy of what is loosely bound.", "°C": [200, 300, 400], "forward": {"rev-vdW-DF2_zero_point_change_to_the_top_eV": -0.11, "rev-vdW-DF2_prefactor_over_the_top_at_300_°C_per_s": "9.2e+12", "log10_rate_constant_per_s": {"rev-vdW-DF2": [-3.3, -0.5, 1.6], "r²SCAN+rVV10": [-3.8, -0.8, 1.3], "optB88-vdW": [-3.3, -0.4, 1.6], "RPBE": [-3.7, -0.7, 1.3], "range": [0.5, 0.4, 0.3], "range_without_RPBE": [0.5, 0.4, 0.3]}}, "backward": {"rev-vdW-DF2_zero_point_change_to_the_top_eV": -0.12, "rev-vdW-DF2_prefactor_over_the_top_at_300_°C_per_s": "6.9e+12", "log10_rate_constant_per_s": {"rev-vdW-DF2": [3.6, 5.2, 6.3], "r²SCAN+rVV10": [2.2, 4.1, 5.4], "optB88-vdW": [3.8, 5.4, 6.5], "RPBE": [4.1, 5.6, 6.7], "range": [1.9, 1.5, 1.3], "range_without_RPBE": [1.6, 1.3, 1.1]}}}, "in_rev-vdW-DF2": {"apart": {"cyclo[C(C(C)(CH3))CHCHC(C)CHCH]*": "C to 4 Ru (×2); C to 1 Ru (×6); C to 2 Ru", "O*": "O to 3 Ru", "cyclo[C(C(C)(CH3))CHCC(C)CHCH]*": "C to 3 Ru; C to 1 Ru (×6); C to 2 Ru; C to 4 Ru", "OH*": "O to 3 Ru"}, "along_the_path": {"before": {"eV_against_the_top_on_the_structures_mesh": -1.43, "parting_C3–H4_Å": 1.1, "forming_H4–O18_Å": 2.95, "bonded": "C to 4 Ru (×2); C to 2 Ru; C to 1 Ru (×6); O to 4 Ru"}, "top": {"eV_against_the_top_on_the_structures_mesh": 0.0, "parting_C3–H4_Å": 1.57, "forming_H4–O18_Å": 1.1, "bonded": "C to 4 Ru (×2); C to 2 Ru; C to 1 Ru (×5); O to 2 Ru"}, "after": {"eV_against_the_top_on_the_structures_mesh": -0.17, "parting_C3–H4_Å": 2.42, "forming_H4–O18_Å": 0.98, "bonded": "C to 3 Ru; C to 1 Ru (×5); C to 2 Ru; C to 4 Ru; O to 2 Ru"}}, "at_the_top": {"bonds_to_the_slab_Å": {"C1–Ru(s)": [2.03, 2.04, 2.29, 2.4], "C2–Ru(s)": [2.27, 2.52], "C3–Ru(s)": [2.1], "C5–Ru(s)": [2.28], "C7–Ru(s)": [2.23], "C8–Ru(s)": [2.21], "C9–Ru(s)": [2.06, 2.12, 2.2, 2.21], "C16–Ru(s)": [2.2], "O18–Ru(s)": [2.04, 2.07]}, "own_bonds_Å": {"C1–C2": 1.45, "C2–C3": 1.44, "C3–C5": 1.44, "C5–C7": 1.47, "C7–C8": 1.46, "C8–C9": 1.44, "C8–C10": 1.5, "C7–C14": 1.43, "C2–C16": 1.46, "C14–C16": 1.43}, "bader_charge_e": -2.02, "bader_charges_e": {"C1": -0.53, "C2": -0.05, "C3": -0.28, "C5": -0.11, "C7": -0.07, "C8": -0.06, "C9": -0.55, "C10": 0.03, "C14": -0.07, "C16": -0.11, "O18": -0.96}, "work_function_eV": {"clean": 5.2, "with_it": 4.65}, "d_band_centre_of_the_bonded_atoms_when_clean_eV": -1.38, "largest_move_of_a_slab_atom_Å": 0.22, "wavenumbers_cm-1": "622i 120 141 164 173 212 239 253 269 301 322 370 374 395 411 464 477 504 529 543 562 603 627 692 720 757 778 835 847 935 938 988 1020 1045 1114 1175 1201 1240 1259 1281 1302 1314 1355 1357 1402 1418 1434 1455 2909 2963 2980 3007 3079 3091", "structure_Å": "C1 0.00 0.00 0.94; C2 0.72 0.90 1.82; C3 2.16 0.83 1.77; H4 3.08 -0.43 1.92; C5 2.92 2.04 1.94; H6 3.92 1.98 2.41; C7 2.19 3.29 2.20; C8 2.93 4.54 2.05; C9 3.80 4.46 0.91; C10 2.87 5.67 3.03; H11 3.27 6.61 2.60; H12 3.48 5.42 3.91; H13 1.84 5.86 3.37; C14 0.78 3.30 2.42; H15 0.29 4.20 2.78; C16 0.02 2.10 2.27; H17 -1.00 2.03 2.68; O18 3.85 -1.14 1.59; Ru(s) 2.01 0.44 -0.29; Ru(s) 0.28 -1.66 -0.20; Ru(s) -0.07 2.12 0.07; Ru(s) -1.82 -0.03 0.05; Ru(s) 3.74 2.52 -0.13; Ru(s) 1.72 4.22 0.22; Ru(s) 5.52 4.58 -0.22; Ru(s) 3.51 6.36 0.00; Ru(s) 4.67 -0.01 0.06; Ru(s) 2.90 -2.09 0.07"}}, "notes": ["Whatever has over nine atoms other than H is in a wider cell than the rest. Each energy is taken against its own cell's clean slab."], "run_times": ["a search for a fragment's poses with the learned potential PET-MAD (113 atoms): 680 s on 16 vCPUs (AMD EPYC).", "a search for a step's saddles with the learned potential PET-MAD (114 atoms): 686 s on 16 vCPUs (Intel Xeon).", "rev-vdW-DF2 search for a saddle and its ends in our DFT code, with the learned potential PET-MAD choosing the steps (114 atoms): 1,355 s on 16 vCPUs (AMD EPYC).", "rev-vdW-DF2 relaxation of a slab in our DFT code (96 atoms): 107 s on 16 vCPUs (Intel Xeon).", "rev-vdW-DF2 single point on a slab in our DFT code, with a search for lower electronic states, 3 runs (96 to 114 atoms): 80 to 1,305 s each on 16 vCPUs (Intel Xeon).", "r²SCAN+rVV10 single point on a slab in our DFT code, with a search for lower electronic states, 2 runs (96 to 114 atoms): 294 to 357 s each on 16 vCPUs (AMD EPYC, Intel Xeon).", "optB88-vdW single point on a slab in our DFT code, with a search for lower electronic states, 2 runs (96 to 114 atoms): 49 to 127 s each on 16 vCPUs (AMD EPYC, Intel Xeon).", "RPBE single point on a slab in our DFT code, with a search for lower electronic states, 2 runs (96 to 114 atoms): 49 to 109 s each on 16 vCPUs (AMD EPYC, Intel Xeon).", "searches for saddles and their ends with a learned potential, and not DFT (114 atoms): 24 s on one shared H100.", "rev-vdW-DF2 force constants of an adsorbate by finite differences in our DFT code, 3 runs (114 atoms): 1,051 to 2,562 s each on 16 vCPUs (AMD EPYC, Intel Xeon)."]}